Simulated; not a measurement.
{"formula": "PdAg", "space_group": "I4_1/amd", "property": "plasma frequency and Fermi velocity", "method": {"name": "r²SCAN", "program": "The DFT code and BoltzTraP2 26.3.1", "known_error": "In our tests on 28 metals, its plasma frequencies missed the measured ones by 13% in the median and were mostly too high, most of all in the magnets Fe and FeSn, at 1.7 and 2.6 times the measured."}, "notes": ["BoltzTraP2 interpolated the bands from 15025 irreducible k-points. The sums over the Fermi surface are at 300 K, without spin–orbit coupling. The plasma frequency is Drude's, unscreened. All electrons are taken to have one mean free path λ, which isn't calculated. Correlations that make electrons heavier are left out."], "structure": {"origin_choice": 2, "cell": {"a": 4.005, "c": 7.981}, "sites": [["Pd", "4a", 0, 0.75, 0.125], ["Ag", "4b", 0, 0.25, 0.375]], "relaxed_in": "r²SCAN", "starting_structure": "a calculated one from the Alexandria database"}, "values": {"plasma_frequency_eV": 4.79, "rms_fermi_velocity_1e5_m_per_s": 7.31, "resistivity_times_mean_free_path_1e-16_ohm_m2": 17.5, "lowest_plasma_frequency_eV": 4.62, "highest_plasma_frequency_eV": 4.87, "resistivity_times_mean_free_path_along_best_axis_1e-16_ohm_m2": 17.4, "resistivity_times_mean_free_path_along_worst_axis_1e-16_ohm_m2": 17.6}, "ground_state": {"method": "r²SCAN", "program": "dft", "energy_above_hull_meV_per_atom": 0, "magnetic_order": "none"}, "notes_on_the_results": {"notes": ["The plasma frequency is 4.87 eV in the ab plane and 4.62 along c, with a root mean square of 4.79. On their own k-mesh, these sums have 0.26 states per eV and atom at the Fermi level.", "The resistivity times λ is 17.4 × 10⁻¹⁶ Ω m² in the ab plane and 17.6 along c, with a harmonic mean of 17.5."]}, "run_times": {"this_property": ["r²SCAN single point with band energies, 8 runs (4 atoms, 800 k-points): from 9 s (bands at 105 k-points) to 22 s (bands at 657 k-points) on 4 vCPUs (Intel Xeon), summing to 2.2 min.", "r²SCAN single point with band energies, 14 runs (4 atoms, 800 k-points): from 6 s (bands at 1,670 k-points) to 14 s (bands at 1,669 k-points) on 16 vCPUs, summing to 2.4 min.", "BoltzTraP2, band interpolation and Boltzmann transport, 4 runs (4 atoms, 4 bands): from 11 s (105 irreducible k-points) to 29 s (1,881 irreducible k-points) on 4 vCPUs (Intel Xeon), summing to 65 s.", "BoltzTraP2, band interpolation and Boltzmann transport, 2 runs (4 atoms, 4 bands): 1.9 min (5,169 irreducible k-points) and 15 min (15,025 irreducible k-points) on 32 vCPUs (AMD EPYC).", "Together these used 9.8 vCPU-hours."]}}